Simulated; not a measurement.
{"formula": "YCo2SiB", "space_group": "I4mm", "property": "relaxed structure and formation energy", "method": {"name": "r²SCAN", "program": "dft", "known_error": "On alloys and other crystals with few anions or none in our tests, it missed measured formation enthalpies by 0.05 eV per atom and volumes by 1.5% on average. Its competing phases and elements may have used any of our builds. Put on one zero, their energies agreed within 0.13 meV per atom in nine of ten, but about one magnetic run in fifty ended in another state."}, "notes": ["A learned potential took the relaxation's first steps, and DFT finished it. No distortion of lower symmetry was looked for, except any that an order of spins or orbitals brings, so the crystal may be unstable against one.", "The hull is built from a list of measured and predicted phases of these elements, in the same method. Most of those were relaxed by a learned potential and then loosely by DFT, which in a few left the potential's cell as it was.", "In our tests the cohesive energies of 22 transition metals missed by 0.4 eV per atom on average, and a compound carries its elements' errors in proportion.", "The states at the Fermi level are averaged over about 0.1 eV.", "Our list of phases has no other structure of this formula, so none was compared.", "r²SCAN puts the magnetic metals Cr, Fe and Co too low in energy beside many of their compounds, so one that has been made can seem unstable, most of all where that element is among its competing phases. In our tests, the formation energies of CoSb, Co₂P, Zr₂Co, HfCo₂, FeGe, FeSi and Cr₃Si lay about 0.1 to 0.2 eV per atom above measured ones, but those of Pt's alloys with Cr or Fe (CrPt₃, FePt, FePt₃ and Fe₃Pt) lay about as far below."], "values": {"formation_energy_eV_per_atom": -0.571, "energy_above_hull_meV_per_atom": 72, "cohesive_energy_eV_per_atom": 5.46, "band_gap_eV": 0.0, "states_at_fermi_level_per_eV_per_atom": 0.4, "unenhanced_sommerfeld_coefficient_mJ_per_K2_per_mol_of_atoms": 0.94, "density_g_per_cm3": 6.34, "volume_Å3_per_atom": 12.86, "magnetic_order": "none", "dimensions_of_bonding": 3, "is_polar": true, "nearest_neighbours_Å": {"Co–B": 2.08, "Co–Si": 2.23, "Y–Co": 2.85}, "neighbours": {"Y": "8 Co (4 at 2.85 and 4 at 3.12 Å), 4 B at 2.90 Å and 4 Si at 2.92 Å [1 more Si at 3.41 Å]", "Co": "2 B at 2.08 Å, 2 Si at 2.23 Å, 4 Co at 2.62 Å and 4 Y (2 at 2.85 and 2 at 3.12 Å)", "Si": "4 Co at 2.23 Å, 1 B at 2.51 Å and 4 Y at 2.92 Å [1 more Y at 3.41 Å]", "B": "4 Co at 2.08 Å, 1 Si at 2.51 Å and 4 Y at 2.90 Å"}, "shortest_distances_of_other_pairs_Å": {"Y–Y": 3.71, "Si–Si": 3.71}, "lowest_mixture_of_other_formulas": [{"formula": "YCo2B2", "space_group": "I4/mmm", "share_of_atoms": 0.5, "formation_energy_eV_per_atom": -0.526, "structure_is_from": "the Materials Project"}, {"formula": "YCo2Si2", "space_group": "I4/mmm", "share_of_atoms": 0.5, "formation_energy_eV_per_atom": -0.76, "structure_is_from": "the Materials Project"}], "energy_above_that_mixture_meV_per_atom": 72}, "structure": {"cell": {"a": 3.706, "c": 9.368}, "sites": [["Y", "2a", 0, 0, 0], ["Co", "4b", 0, 0.5, 0.2316], ["Si", "2a", 0, 0, 0.3635], ["B", "2a", 0, 0, 0.6315]], "relaxed_in": "r²SCAN", "before_relaxation": {"source": "a calculated one from the Open Quantum Materials Database", "space_group": "I4mm", "cell": {"a": 3.731, "c": 9.373}, "sites": [["Y", "2a", 0, 0, 0], ["Co", "4b", 0, 0.5, 0.2319], ["Si", "2a", 0, 0, 0.3675], ["B", "2a", 0, 0, 0.6286]]}}, "notes_on_the_results": {"notes": ["The formation energy is relative to hcp Y (ferromagnetic in r²SCAN, unlike the real metal; the moments lower that metal by about 40 meV per Y atom), ferromagnetic fcc Co (lower in r²SCAN than its usual form), diamond Si and α-rhombohedral B.", "No lower state came from starting with parallel or opposed spins."]}, "run_times": {"relaxation_and_ground_state": ["The learned potential PET-OMat, first guess at the structure, which DFT may not use (5 atoms): 11 s on 4 vCPUs (AMD EPYC).", "r²SCAN single point, 11 runs: from 7 s (5 atoms, 512 k-points, light settings) to 32 s (10 atoms, 256 k-points, spin-polarised, light settings) on 4 vCPUs (AMD EPYC), summing to 3.1 min.", "r²SCAN relaxation (5 atoms, 576 k-points, 7 steps): 18 s on 4 vCPUs (AMD EPYC).", "r²SCAN single point with band energies (5 atoms, 864 k-points, bands at 284 k-points): 19 s on 4 vCPUs (AMD EPYC).", "Together these used 16 vCPU-minutes."]}}